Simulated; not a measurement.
{"formula": "Nb2O5", "space_group": "C2/c", "property": "surface energy and band edges", "of": {"face": "(0 0 1)", "termination": "O, with O at 0.84 Å beneath it as cut"}, "method": {"name": "r²SCAN on a slab, with HSE06 for the band edges that are marked so", "program": "dft", "known_error": "In our tests on ten faces, ionisation energies were on average 0.4 eV off in HSE06 and 0.8 in r²SCAN, and up to 1.1 and 1.7 too low (MgO), and seven faces' affinities 0.3 and 0.4 eV off on average, and up to 0.9 and 1.2; the surface energy is untested."}, "notes": ["The cut isn't flat, but goes round some atoms.", "The cut breaks 12.8 Nb–O (2.07 to 2.22 Å) bonds per nm², for the two new faces together.", "The slab is bare and stoichiometric. A learned potential (PET-OMat) chose its cut and starting positions, from which r²SCAN relaxed it, with its middle held. A reconstruction may have been missed.", "The remaining notes are on the crystal's structure and ground state.", "In a wide-gap oxide of Ti, V, Nb, Ta, Mo or W, the gap in r²SCAN is typically 0 to 15% below the measured edge of absorption, by our tests."], "values": {"surface_energy_J_per_m2": 0.88, "ionisation_energy_eV": 8.15, "electron_affinity_eV": 5.09, "ionisation_energy_hse06_eV": 8.92, "electron_affinity_hse06_eV": 4.85, "gap_at_face_eV": 3.05, "tensile_surface_stress_averaged_over_directions_N_per_m": 1.9, "outer_atoms_move_out_from_slab_middle_A": {"O": 0.1}}, "measured": ["Measured on Nb2O5 (phase not stated): electron affinity 4.25 eV.", "Measured on Nb2O5 (phase not stated): electron affinity 4.25 eV (from conduction band minimum versus vacuum).", "Measured on Nb2O5 (phase not stated): ionisation energy 7.79 eV."], "structure": {"cell": {"a": 12.795, "b": 4.893, "c": 5.578, "beta": 104.56}, "sites": [["Nb", "8f", 0.1403, 0.2423, 0.251], ["O", "4e", 0, 0.1057, 0.25], ["O", "8f", 0.1099, 0.4453, 0.9733], ["O", "8f", 0.2055, 0.07, 0.628]], "relaxed_in": "r²SCAN", "starting_structure": "a measured one from the Crystallography Open Database", "slab": {"atoms": 42, "thickness_A": 16.2, "surface_cell": {"a": 4.89, "b": 6.85, "gamma": 69.1}}}, "ground_state": {"method": "r²SCAN", "program": "dft", "energy_above_hull_meV_per_atom": 0, "magnetic_order": "none"}, "run_times": {"this_property": ["The learned potential PET-OMat, first guess at the structure, which DFT may not use (14 atoms): 16 s on 4 vCPUs (AMD EPYC).", "The learned potential PET-OMat, screening and relaxations of candidate slabs, 3 runs (at most 128 atoms): from 88 s (1 face) to 10 min (16 faces) on 16 vCPUs, summing to 13 min.", "r²SCAN relaxation in a fixed cell, 6 runs (cell with vacuum): from 25 s (28 atoms, 12 k-points, 6 steps) to 5.5 min (84 atoms, 9 k-points, 7 steps) on 16 vCPUs, summing to 11 min.", "r²SCAN single point, 6 runs (cell with vacuum): from 7 s (28 atoms, 15 k-points) to 46 s (84 atoms, 9 k-points) on 16 vCPUs (AMD EPYC), summing to 2.0 min.", "r²SCAN single point, 6 runs: from 9 s (14 atoms, 72 k-points) to 24 s (28 atoms, 20 k-points, cell with vacuum) on 4 vCPUs (AMD EPYC), summing to 76 s.", "r²SCAN single point with band energies, 3 runs (cell with vacuum): from 27 s (42 atoms, 20 k-points, bands at 28 k-points) to 2.0 min (84 atoms, 9 k-points, bands at 20 k-points) on 16 vCPUs (AMD EPYC), summing to 3.0 min.", "r²SCAN single point with band energies, 2 runs (14 atoms, bands at 1 k-point): 12 s (36 k-points) and 14 s (48 k-points) on 4 vCPUs (Intel Xeon).", "HSE06 single point with band energies (14 atoms, 36 k-points, bands at 5 k-points): 38 s on 16 vCPUs (Intel Xeon).", "HSE06 single point, 3 runs (cell with vacuum): from 58 s (28 atoms, 9 k-points) to 10 min (56 atoms, 4 k-points) on 16 vCPUs, summing to 14 min.", "Together these used 12 vCPU-hours.", "These runs were for 3 cuts of its faces together."]}}